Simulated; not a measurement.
{"formula": "CuZn2F8", "space_group": "P-1", "property": "band gap", "method": {"name": "HSE06, without phonons or spin–orbit coupling", "program": "dft", "known_error": "In our tests on 44 magnetic insulators of 3d metals, HSE06 missed the measured gap, mostly an edge of absorption, by 0.7 eV on average, and was usually too wide."}, "notes": ["Whether the gap is direct is judged in the zone of the magnetic cell, which is twice as large as the crystal's primitive cell and folds its bands.", "HSE06 can hold up moments and open a false gap in a compound of more than divalent copper that is really a metal.", "The remaining notes are on the crystal's structure and ground state.", "r²SCAN+rVV10 can choose the wrong magnetic order, or give one to a crystal that really has none."], "caution": "The crystal's structure or ground state is in some doubt; see the notes after the results.", "values": {"band_gap_eV": 1.55, "gap_type": "indirect", "least_direct_gap_eV": 1.58, "sizes_of_the_largest_moments_within_atomic_spheres_μB": {"Cu": 0.59, "F": 0.17}}, "structure": {"cell": {"a": 4.153, "b": 5.193, "c": 6.357, "alpha": 80.45, "beta": 67.91, "gamma": 82.72}, "sites": [["Cu", "1a", 0, 0, 0], ["Zn", "2i", 0.157, 0.5391, 0.7026], ["F", "2i", 0.2105, 0.6533, 0.0269], ["F", "2i", -0.0215, 0.9072, 0.7414], ["F", "2i", 0.319, 0.4128, 0.4058], ["F", "2i", 0.3775, 0.1563, 0.8224]], "relaxed_in": "r²SCAN+rVV10", "starting_structure": "a calculated one from the Alexandria database"}, "ground_state": {"method": "r²SCAN+rVV10", "program": "dft", "energy_above_hull_meV_per_atom": 114, "band_gap_eV": 0.37, "magnetic_order": "antiferromagnetic"}, "notes_on_the_results": {"notes": ["The remaining notes are on the crystal's structure and ground state.", "The crystal's relaxation moved far from the starting structure.", "The crystal's strongest bonds, judged by their lengths, formed layers before its relaxation, and now form a three-dimensional network."]}, "run_times": {"this_property": ["HSE06 single point with band energies (22 atoms, 36 k-points, bands at 7 k-points, spin-polarised): 56 s on 16 vCPUs (AMD EPYC)."]}}